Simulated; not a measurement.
{"formula": "CoPSe", "space_group": "P2_1/c", "property": "Seebeck coefficient against doping and temperature", "of": {"carriers": "holes"}, "method": {"name": "Boltzmann equation at a constant relaxation time, on r²SCAN's bands with spin–orbit coupling", "program": "The DFT code and BoltzTraP2 26.3.1", "known_error": "In our tests on 18 doped crystals with gaps under 1 eV in r²SCAN, it missed 76 measured coefficients by 24 μV/K in the median, and nine in ten by under 100."}, "notes": ["BoltzTraP2 interpolated the bands from 466 k-points that symmetry leaves distinct, and misses further points near the edges by about 2 meV.", "The undoped values hang on the gap, and the coefficient above all on the assumption that electrons and holes have the same relaxation time.", "Each mass is that of one parabolic band with as many holes and the same conductivity or Seebeck coefficient. Those are of the holes alone, and count the undoped crystal's own among them.", "The values without an axis are for grains of all orientations side by side. In so low a symmetry the axes are the conductivity's principal ones, which are found anew at each doping and temperature.", "While one sign of carrier conducts, the coefficient depends on how the relaxation time changes with energy, and not on its length. The second set of values has scattering in proportion to the density of states, which in doped crystals missed measurements by more, nearly always falling short, and sometimes had the wrong sign.", "The highest power factor is sought among the dopings of 10¹⁷ to 10²¹ per cm³ that give the coefficient the carriers' own sign, and leave the Fermi level within 0.5 eV of the gap.", "Doping only moves the Fermi level in the static crystal's bands, which is crude at 10²¹ per cm³. Phonon drag and polarons are left out, and whether the crystal can be so doped or so heated isn't calculated."], "caution": "Some of these results are doubtful; see the notes after them.", "structure": {"cell": {"a": 5.786, "b": 5.572, "c": 5.731, "beta": 104.89}, "sites": [["Co", "4e", 0.2349, 0.0142, 0.2462], ["P", "4e", 0.1357, 0.1251, 0.8602], ["Se", "4e", 0.3453, 0.6244, 0.1564]], "relaxed_in": "r²SCAN", "starting_structure": "a calculated one from the Alexandria database"}, "values": {"net_doping_per_cm3": [1e+18, 1e+19, 1e+20, 1e+21], "seebeck_coefficient_microvolt_per_K": {"300 K": [430, 245, 88, 19], "600 K": [160, 253, 155, 43], "900 K": [98, 129, 184, 69]}, "seebeck_coefficient_with_scattering_by_density_of_states_microvolt_per_K": {"300 K": [382, 196, 51, -8], "600 K": [269, 247, 102, -6], "900 K": [197, 195, 135, 2]}, "seebeck_coefficient_by_axis_microvolt_per_K": {"best conducting": {"300 K": [428, 242, 85, 14], "600 K": [164, 252, 152, 39], "900 K": [97, 128, 180, 66]}, "second": {"300 K": [434, 247, 89, 19], "600 K": [232, 278, 156, 41], "900 K": [163, 183, 190, 66]}, "third": {"300 K": [426, 250, 94, 28], "600 K": [19, 199, 164, 56], "900 K": [-11, 34, 180, 84]}}, "conductivity_over_relaxation_time_1e18_per_ohm_m_s": {"300 K": [0.074, 0.72, 6.5, 41], "600 K": [0.54, 0.87, 6.1, 39], "900 K": [2.3, 2.4, 5.9, 37]}, "conductivity_over_relaxation_time_by_axis_1e18_per_ohm_m_s": {"best conducting": {"300 K": [0.11, 1.0, 8.9, 54], "600 K": [0.73, 1.2, 8.2, 50], "900 K": [3.0, 3.3, 7.9, 47]}, "second": {"300 K": [0.086, 0.83, 7.7, 48], "600 K": [0.57, 0.99, 7.1, 46], "900 K": [2.4, 2.6, 6.9, 42]}, "third": {"300 K": [0.032, 0.31, 3.0, 23], "600 K": [0.31, 0.43, 2.9, 22], "900 K": [1.4, 1.4, 3.0, 21]}}, "undoped_seebeck_coefficient_microvolt_per_K": {"300 K": 269, "600 K": 140, "900 K": 94}, "undoped_seebeck_coefficient_with_scattering_by_density_of_states_microvolt_per_K": {"300 K": 475, "600 K": 268, "900 K": 197}, "undoped_seebeck_coefficient_by_axis_microvolt_per_K": {"best conducting": {"300 K": 279, "600 K": 144, "900 K": 93}, "second": {"300 K": 386, "600 K": 219, "900 K": 161}, "third": {"300 K": 27, "600 K": -10, "900 K": -16}}, "undoped_conductivity_over_relaxation_time_1e18_per_ohm_m_s": {"300 K": 0.012, "600 K": 0.51, "900 K": 2.3}, "undoped_conductivity_over_relaxation_time_by_axis_1e18_per_ohm_m_s": {"best conducting": {"300 K": 0.017, "600 K": 0.7, "900 K": 3.0}, "second": {"300 K": 0.013, "600 K": 0.54, "900 K": 2.4}, "third": {"300 K": 0.007, "600 K": 0.3, "900 K": 1.4}}, "undoped_carriers_of_each_sign_per_cm3": {"300 K": 1.3e+17, "600 K": 5.8e+18, "900 K": 2.8e+19}, "fermi_level_below_the_valence_band_top_eV": {"300 K": [-0.07, 0.0, 0.11, 0.41], "600 K": [-0.1, -0.06, 0.08, 0.4], "900 K": [-0.07, -0.06, 0.05, 0.38]}, "conductivity_mass_in_electron_masses": {"300 K": [0.39, 0.39, 0.43, 0.68], "600 K": [0.43, 0.43, 0.47, 0.71], "900 K": [0.49, 0.49, 0.51, 0.76]}, "seebeck_mass_in_electron_masses": {"300 K": [0.65, 0.65, 0.67, 0.62], "600 K": [0.68, 0.68, 0.7, 0.72], "900 K": [0.71, 0.71, 0.72, 0.79]}, "highest_power_factor_over_relaxation_time_1e10_W_per_m_K2_s": {"300 K": 5.6, "600 K": 15, "900 K": 25}, "doping_at_that_power_factor_per_cm3": {"300 K": 4e+19, "600 K": 1e+20, "900 K": 3e+20}, "seebeck_coefficient_at_that_power_factor_microvolt_per_K": {"300 K": 139, "600 K": 134, "900 K": 134}, "gap_of_these_bands_eV": 0.28}, "ground_state": {"method": "r²SCAN", "program": "dft", "energy_above_hull_meV_per_atom": 0, "magnetic_order": "none"}, "notes_on_the_results": {"notes": ["The undoped crystal's own electrons and holes change the coefficient by 10 μV/K or more up to 10¹⁹ per cm³ at 600 K and up to 10²⁰ at 900 K, and the second set's often at heavier doping and lower temperature too. Those values hang on the gap, and on giving electrons and holes the same relaxation time. r²SCAN usually makes a gap too narrow. HSE06 gives these bands a gap of 0.92 eV.", "The bands have a gap of 0.28 eV, against a gap of 0.30 eV without spin–orbit coupling.", "Within 0.3 eV of their top, the valence bands have maxima at a point near k = (0.38, 0, −0.36) (2 valleys). Here k is in the reciprocal axes of the conventional cell. Valleys with a barrier of under 15 meV between them count as one.", "The remaining notes are on the crystal's structure and ground state.", "In r²SCAN, a gap as narrow as this crystal's is often half the real one, or less."]}, "run_times": {"this_property": ["r²SCAN+SOC single point with band energies, 4 runs (12 atoms, 96 k-points): from 18 s (bands at 78 k-points) to 54 s (bands at 132 k-points) on 16 vCPUs, summing to 2.4 min.", "BoltzTraP2, band interpolation and Boltzmann transport (12 atoms, 10 bands, 466 irreducible k-points): 7 s on 4 vCPUs (AMD EPYC).", "BoltzTraP2, band interpolation and search for valleys (12 atoms, 10 bands, 466 irreducible k-points): 4 s on 4 vCPUs (Intel Xeon).", "Together these used 40 vCPU-minutes."]}}